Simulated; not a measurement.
{"material": "amorphous Si₈₁Ca₁₉ oxynitride with 14% N", "nominal_atomic_percent": {"Ca": 7.06, "N": 8.8, "O": 54.05, "Si": 30.09}, "how_its_cells_were_made": "The learned potential PET-MAD-S 1.6 cooled 6 melts of about 99 atoms (starting temperature 4100 to 4400 K) at 91 to 98 K/ps, with its pressure corrected to DFT's, to 45% of their starting temperature, and then to 300 K in a few ps. VASP, in r²SCAN+rVV10 without spin, then relaxed each glass's atoms and volume at 0 K. Springs kept the hot anions from pairing. So fast a quench leaves more disorder than a real glass has, and the composition may really crystallise or unmix.", "cells": 6, "density": {"method": "The volume that VASP's r²SCAN+rVV10 gave after the learned potential's quench.", "known_error": "It was 4% from the measured density (root mean square) in 45 oxide glasses and dense films.", "g_per_cm3": 2.57}, "thermal_conductivity": {"method": "Calculated by the harmonic theory of Allen and Feldman, in r²SCAN+rVV10 without spin, by our plane-wave PAW DFT code. That relaxed each cell's atoms again at its volume, to 0.003 eV/Å, and found its force constants by perturbation theory, at 500 eV and Γ. They were interpolated to 4×4×4 wavevectors, with the long-ranged forces of the Born charges. A mode's diffusivity sums its couplings to the others by the heat flux, and we gave that sum's delta function a Gaussian's standard deviation of 1.4 to 1.5 meV, which is four spacings of the lower half of the modes. The modes have Bose–Einstein statistics, and the structure is frozen at every temperature. Anharmonicity, the long free paths of sound waves, any electrons' heat and a film's interfaces are left out.", "known_error": "It usually reads low, and it failed its check on films. For about 55 bulk oxide glasses at room temperature, it gave a median 0.8 of the measured value, and 0.65 to 1.1 for eight in ten. About a quarter of those were measured as diffusivities, which we multiplied by our own heat capacities. For 19 oxide and nitride films the median was 0.8 too, but that range was 0.5 to 1.6, and it predicted the changes between one laboratory's films no better than assuming none. In–Zn and In–Ga–Zn oxides read 0.45 to 0.75, and no oxide of Hf or Zr could be checked. Other temperatures are nearly unchecked, and the cold values can be much lower still, as Si₃N₄'s was at 100 K.", "numerical_tests": "In tests on three to fourteen oxide cells each, other k-points, a higher cutoff or HSE06 moved the value at 300 K by under 2%. Twice the atoms moved Al₂O₃'s by 2%, and SiO₂'s by −1 ± 8%. VASP's force constants, with our own sum, agreed within 3% in two cells.", "at_300_k_w_per_m_k": 0.866, "its_standard_error_over_the_cells": 0.03, "by_cell_at_300_k_w_per_m_k": {"1": 0.867, "2": 0.953, "3": 0.827, "4": 0.801, "5": 0.795, "6": 0.95}, "thermal_diffusivity_at_300_k_mm2_per_s": 0.464, "by_temperature_w_per_m_k": {"100 K": 0.416, "150 K": 0.59, "200 K": 0.712, "250 K": 0.8, "300 K": 0.866, "400 K": 0.956, "500 K": 1.01, "600 K": 1.05}}, "minimum_thermal_conductivity": {"method": "Cahill and Pohl's formula, for comparison, with the speeds of sound from Voigt's averages of VASP's r²SCAN+rVV10 elastic constants. For those a learned potential proposed how the ions follow a strain.", "known_error": "For about 75 oxides and nitrides, the value at 300 K was a median 1.0 times the measured one, and 0.7 to 1.6 for eight in ten. Such cells' Young's moduli average about a fifth under the measured ones, so the speeds are probably a tenth low.", "longitudinal_and_transverse_speeds_km_per_s": [6.16, 3.55], "at_300_k_w_per_m_k": 1.1, "at_high_temperature_w_per_m_k": 1.3}, "thermodynamics": {"method": "Our harmonic sums over the same r²SCAN+rVV10 modes of our DFT code, at constant volume.", "known_error": "They weren't checked against measurements. They leave out anharmonicity, expansion, the glass transition and the configurational entropy.", "heat_capacity_j_per_g_k": {"100 K": 0.256, "150 K": 0.407, "200 K": 0.532, "250 K": 0.637, "300 K": 0.724, "400 K": 0.854, "500 K": 0.94, "600 K": 0.999}, "vibrational_entropy_at_300_k_j_per_k_and_mole_of_atoms": 14.4, "zero_point_energy_mev_per_atom": 98.9}, "vibrations": {"method": "Our sums over the same harmonic r²SCAN+rVV10 modes and Allen–Feldman diffusivities of our DFT code, with the cells pooled. A participation ratio is 1 where all atoms share a mode's energy equally.", "known_error": "They weren't checked against measurements. In four cells of various glasses, VASP's wavenumbers agreed within about 5 cm⁻¹ (root mean square). So small a cell describes the lowest band poorly, and overstates a localised mode's participation ratio.", "columns": ["per cent of the modes", "their mean diffusivity in mm²/s", "per cent of the conductivity at 300 K", "their mean participation ratio at Γ", "per cent of the infrared intensity at Γ, by the Born charges of every cell"], "by_wavenumber_per_cm": {"0 to 100": [5.3, 0.87, 15.9, 0.36, 0.4], "100 to 200": [12.7, 0.637, 27.1, 0.39, 1.4], "200 to 300": [13.0, 0.528, 21.4, 0.44, 2.4], "300 to 400": [13.2, 0.419, 15.4, 0.48, 5.0], "400 to 500": [12.3, 0.336, 10.1, 0.45, 9.5], "500 to 600": [6.1, 0.231, 2.9, 0.36, 4.2], "600 to 700": [5.4, 0.255, 2.3, 0.32, 4.2], "700 to 800": [6.4, 0.222, 1.9, 0.27, 5.9], "800 to 900": [5.6, 0.133, 0.8, 0.18, 11.6], "900 to 1000": [6.4, 0.146, 0.7, 0.15, 22.4], "1000 to 1100": [7.3, 0.219, 0.9, 0.19, 19.4], "1100 to 1200": [4.8, 0.246, 0.5, 0.14, 9.7], "1200 to 1300": [1.2, 0.181, 0.1, 0.05, 2.9], "1300 to 1400": [0.2, 0.038, 0.0, 0.02, 0.9]}}, "dielectric_response": {"method": "Perturbation theory in r²SCAN+rVV10 by our DFT code, on a shifted 2×2×2 mesh, with the ions' part from the harmonic modes at Γ. One soft mode can dominate that part in a cell, so these are medians over every cell.", "known_error": "These weren't themselves checked against measurements. In 356 oxide cells both constants were a median 2% above those of a method in VASP, whose static constant erred by about 25% against measured oxides. That one was 1.6 to 1.8 times too high for five of nine films with much La or Zr, and only 0.4 to 0.6 of the four highest measured constants, those of Nb₂O₅, SrTa₂O₆, LaLuO₃ and a bismuth borate.", "electronic_dielectric_constant": 2.56, "static_dielectric_constant": 6.21, "mean_born_charges_e": {"Ca": 2.36, "N": -2.03, "O": -1.73, "Si": 3.16}}, "run_times": ["r²SCAN+rVV10 relaxation, perturbation theory with a field and Allen–Feldman sums in our DFT code, 6 runs (97 to 102 atoms): 372 to 675 s each on 16 vCPUs (AMD EPYC)."]}